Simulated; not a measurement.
{"formula": "W2Mo5", "space_group": "R-3m", "property": "electric field gradients and quadrupole couplings", "method": {"name": "r²SCAN", "program": "dft", "known_error": "In our tests on 74 crystals, 83 quadrupole couplings of various elements lay typically 10% from the measured ones, and within 25% four times in five, though small ones can be far off."}, "notes": ["The gradients are for atoms at rest. Vzz is the tensor's principal value of largest size. A coupling is the size of eQVzz/h, for the isotope's tabulated quadrupole moment Q (Stone, IAEA, INDC(NDS)-0833, 2021). A site's number counts its element's sites in the structure's order.", "Spin–orbit coupling is left out, which can move the gradients at and beside W. In our tests it moved some heavy elements' by next to nothing, and Bi's in Bi₂Se₃ by over half.", "We haven't compared a gradient at W with measurement, so the known error doesn't cover it."], "caution": "Some of these results are doubtful; see the notes after them.", "values": {"sites": {"W": {"Vzz_1e21_V_per_m2": -0.84, "asymmetry": 0.0}, "Mo1": {"Vzz_1e21_V_per_m2": -0.39, "asymmetry": 0.0, "Vzz_axis": "along c (towards a neighbouring Mo)", "isotope": "95Mo", "quadrupole_coupling_size_MHz": 0.209, "highest_NQR_line_MHz": 0.063}, "Mo2": {"Vzz_1e21_V_per_m2": 0.45, "asymmetry": 0.0, "Vzz_axis": "along c (towards a neighbouring Mo)", "isotope": "95Mo", "quadrupole_coupling_size_MHz": 0.239, "highest_NQR_line_MHz": 0.072}, "Mo3": {"Vzz_1e21_V_per_m2": 0.23, "asymmetry": 0.0, "Vzz_axis": "along c (along its bonds to Mo and W)", "isotope": "95Mo", "quadrupole_coupling_size_MHz": 0.125, "highest_NQR_line_MHz": 0.037}}}, "structure": {"cell": {"a": 4.465, "c": 19.123}, "sites": [["W", "6c", 0, 0, 0.4286], ["Mo", "3a", 0, 0, 0], ["Mo", "6c", 0, 0, 0.1429], ["Mo", "6c", 0, 0, 0.2858]], "relaxed_in": "r²SCAN", "starting_structure": "a calculated one from the Alexandria database"}, "ground_state": {"method": "r²SCAN", "program": "dft", "energy_above_hull_meV_per_atom": 3, "magnetic_order": "none"}, "notes_on_the_results": {"notes": ["At Mo1, a coarser mesh of k-points changes the gradient by 14%.", "At Mo2, a coarser mesh of k-points changes the gradient by 10%.", "At Mo3, a coarser mesh of k-points changes the gradient by 15%.", "By Löwdin's projections, Mo1's d orbitals hold 5.22 electrons, and dxy + dx²−y² − (dxz + dyz)/2 − dz² is −0.01, with z along the axis of Vzz; Mo2's d orbitals hold 5.26 electrons, and dxy + dx²−y² − (dxz + dyz)/2 − dz² is +0.01, with z along the axis of Vzz; Mo3's d orbitals hold 5.27 electrons, and dxy + dx²−y² − (dxz + dyz)/2 − dz² is +0.01, with z along the axis of Vzz. These counts move charge from anions to cations, so they compare only between sites with like neighbours, and to about 0.03 electron. A positive imbalance makes Vzz more positive, but uneven p orbitals, which aren't counted, often outweigh it.", "At W, a coarser mesh of k-points may change the gradient by up to a quarter, or by 0.04 × 10²¹ V/m² where it is small."]}, "run_times": {"this_property": ["r²SCAN single point with electric field gradients (7 atoms, 4,000 k-points): 10 s on 16 vCPUs (AMD EPYC).", "r²SCAN single point with electric field gradients (7 atoms, 1,568 k-points): 14 s on 4 vCPUs (AMD EPYC).", "r²SCAN single point (7 atoms, 864 k-points): 10 s on 4 vCPUs (AMD EPYC).", "Together these used 4.3 vCPU-minutes."]}}